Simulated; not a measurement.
{"formula": "Pb4Zr3TiO12", "space_group": "P1", "property": "point defect", "of": {"defect": "Zr vacancy", "site": ["Zr", "1a", 0.1369, 0.6946, 0.3721]}, "method": {"name": "HSE06 supercell at one k-point, with the atoms held where r²SCAN left them after a search in PBEsol, and corrected for its size", "program": "VASP 6.6.1, with our DFT code for the band gap and the permittivities, and pydefect 0.10.1 for the correction", "known_error": "This sort of defect wasn't checked systematically, but donors' levels deeper than 0.1 eV were 0.3 eV from measured ones on average, and anion vacancies' 0.5 eV."}, "notes": ["Only the nearest neighbours are listed, so longer bonds may be left out.", "In such a compound of Pb and Ti, HSE06's gap may be too wide as well as too narrow, and the levels' depths err with it.", "The remaining notes are on the crystal's structure and ground state.", "In a wide-gap oxide of Ti, V, Nb, Ta, Mo or W, the gap in r²SCAN is typically 0 to 15% below the measured edge of absorption, by our tests.", "With spin–orbit coupling a gap in r²SCAN is usually too narrow, so it needn't be nearer the real one than the gap without."], "caution": "Some of these results are doubtful; see the notes after them.", "structure": {"cell": {"a": 5.81, "b": 5.876, "c": 10.075, "alpha": 73.4, "beta": 90.15, "gamma": 60.12}, "sites": [["Pb", "1a", 0, 0, 0], ["Pb", "1a", 0.2376, 0.5019, 0.7444], ["Pb", "1a", 0.4798, 0.0087, 0.476], ["Pb", "1a", 0.7277, 0.5178, 0.2364], ["Zr", "1a", 0.1369, 0.6946, 0.3721], ["Zr", "1a", 0.6442, 0.6903, 0.8777], ["Zr", "1a", 0.892, 0.1885, 0.6255], ["Ti", "1a", 0.3901, 0.1994, 0.1219], ["O", "1a", 0.0122, 0.8871, 0.5159], ["O", "1a", 0.0321, 0.3847, 0.0228], ["O", "1a", 0.0361, 0.3901, 0.4848], ["O", "1a", 0.2971, 0.8864, 0.7402], ["O", "1a", 0.3059, 0.9024, 0.2602], ["O", "1a", 0.3111, 0.3876, 0.2541], ["O", "1a", 0.5038, 0.9061, 0.0148], ["O", "1a", 0.5144, 0.39, 0.5116], ["O", "1a", 0.5263, 0.3901, -0.0004], ["O", "1a", 0.7748, 0.9036, 0.2382], ["O", "1a", 0.8227, 0.8853, 0.7706], ["O", "1a", 0.82, 0.3858, 0.7708]], "relaxed_in": "r²SCAN", "starting_structure": "a calculated one from the Materials Project"}, "values": {"host_band_gap_eV": 3.97, "stable_charges": null, "transition_levels": [{"charges": "+4/+1", "above_valence_band_eV": 0.63, "below_conduction_band_eV": 3.34}, {"charges": "+1/-1", "above_valence_band_eV": null, "below_conduction_band_eV": null}, {"charges": "-1/-4", "above_valence_band_eV": null, "below_conduction_band_eV": null}]}, "ground_state": {"method": "r²SCAN", "program": "our DFT code", "energy_above_hull_meV_per_atom": 35, "magnetic_order": "none"}, "notes_on_the_results": {"notes": ["Charges from +4 to −4 were calculated, in a supercell of 60 atoms whose images lie 10.1 Å apart. There, at one mean-value k-point, away from Γ, VASP relaxed 67 defect structures with PBEsol, and then, with r²SCAN, the best at each charge that the defect held. A relaxation stops, often at its first step in the second functional, once it is predicted to gain under 4 meV more in the first or 8 meV in the second, and that gain is counted. One that runs out of steps may have up to 50 meV left. The size correction (after Kumagai and Oba) uses a static permittivity of 36 to 136 by axis. Of three sites it is on the one that is lowest at a charge of −4, by 0.41 and 0.74 eV in PBEsol. Its other charges were started only there, and on another site its levels may differ.", "VASP then ran HSE06 on ten of the defect's structures and on the perfect cell, with the atoms held. Those are the states that were stable in r²SCAN or might become so, and the hybrid hasn't tested any other charge. The valence-band top is the perfect cell's highest level, moved by r²SCAN's step from its k-point to the true top, and the gap of 4.0 eV is HSE06's by our DFT code. These values leave out spin–orbit coupling, which narrows the ground state's gap by 0.10 eV.", "The study in r²SCAN has these doubts. The closed shell at a charge of −2 came out unstable beside a stable open one, from whose structure it wasn't started. So a lower form or spin of it may have been missed, and its energy and levels aren't settled. The hybrid ran only on its structures, so a level beside a charge of −2 isn't settled here either.", "At a charge of 0 it was run only without spin, between two states that have spin. So a lower state there may have been missed, and the level that skips it isn't settled.", "As the Fermi level rises through the gap, the defect's charge seems to go from +4 to +1, then −1, then −4. (+4/+1) lies 0.63 eV above the valence-band top and 3.34 eV below the conduction-band bottom. It takes more than one electron at once (negative U), and there the charge +3 lies 0.26 eV higher and +2 lies 0.18 eV higher. (+1/−1) isn't settled, and came out 0.84 eV above the valence-band top and 3.13 eV below the conduction-band bottom. It takes more than one electron at once, but there the charge 0 lies 0.04 eV higher, so near that a negative U isn't shown. (−1/−4) isn't settled, and came out 0.92 eV above the valence-band top and 3.05 eV below the conduction-band bottom. It takes more than one electron at once (negative U), and there the charge −2 lies 0.55 eV higher and −3 lies 0.53 eV higher.", "Counting from the valence-band top, the study from r²SCAN's energies, in the same gap, has (+4/+1) at 0.72 eV; (+1/−1) at 0.78 eV; (−1/−4) at 0.84 eV. Not all of that study's levels are settled.", "At a charge of −4, its 6 nearest O (at first 2.01 to 2.26 Å away) move about 0.1 Å outwards. At a charge of −1, with one unpaired electron and 90% of the atoms' spin on two O, one O atom nearby moves 1.5 Å, and then has 1 O at 1.35 Å. At a charge of +1, with one unpaired electron and 89% of the atoms' spin on three O, one O atom nearby moves 1.9 Å, into the empty site, and then has 2 O at 1.36 Å. At a charge of +4, one O atom nearby moves 1.8 Å, and then has 2 O at 1.37 to 1.44 Å, while one other O atom moves 1.5 Å.", "At a charge of −1, HSE06 leaves a force of 1.6 eV/Å, net of any in the perfect cell, on an atom, so that state might gain up to some tenths of an eV by relaxing.", "At a charge of +4, +2, 0 and −2 at least one starting structure didn't settle, or rearranged the whole cell, and is left out. At a charge of −2 or above, the vacancy's holes can bond the anions around it in many ways. So further starting structures brought those anions together, or moved one towards the empty site. The most promising new structures, if any, were also relaxed in r²SCAN, and count where it finds them clearly lower. A still lower one isn't ruled out.", "Another form of this crystal is 4 meV per atom lower, so this one may be unstable to a distortion that this supercell can't hold."]}, "run_times": {"this_property": ["Our DFT code, r²SCAN single point (20 atoms, 32 k-points): 38 s on 4 vCPUs (Intel Xeon).", "Our DFT code, HSE06 single point with band energies (20 atoms, 24 k-points, bands at 3 k-points): 2.1 min on 16 vCPUs (AMD EPYC).", "Our DFT code, r²SCAN single point with band energies (20 atoms, 75 k-points, bands at 4 k-points): 14 s on 16 vCPUs (AMD EPYC).", "Our DFT code, r²SCAN DFPT Γ-point phonons, permittivity and Born charges with their ground state (20 atoms, 32 k-points, further k-points of its own for the field's response): 1.8 min on 16 vCPUs (AMD EPYC).", "Our DFT code, r²SCAN DFPT Γ-point phonons with their ground state (20 atoms, 140 k-points): 4.0 min on 16 vCPUs (AMD EPYC).", "pydefect, finite-size charge corrections, 79 runs: 1 to 5 s each on 4 vCPUs, summing to 3.0 min.", "Its runs, timed or not, include those on the perfect crystal, and the semilocal search for the defect's structures."]}}